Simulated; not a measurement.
{"formula": "HfIrGe", "space_group": "P-62m", "property": "relaxed structure and formation energy", "method": {"name": "r²SCAN", "program": "dft", "known_error": "On alloys and other crystals with few anions or none in our tests, it missed measured formation enthalpies by 0.05 eV per atom and volumes by 1.5% on average. Its competing phases and elements may have used any of our builds. Put on one zero, their energies agreed within 0.13 meV per atom in nine of ten, but about one magnetic run in fifty ended in another state."}, "notes": ["A learned potential took the relaxation's first steps, and DFT finished it. No distortion of lower symmetry was looked for, except any that an order of spins or orbitals brings, so the crystal may be unstable against one.", "The values with spin–orbit coupling rest on a further run, with no atom moved. All the others leave it out.", "The hull is built from a list of measured and predicted phases of these elements, in the same method. Most of those were relaxed by a learned potential and then loosely by DFT, which in a few left the potential's cell as it was.", "In our tests the cohesive energies of 22 transition metals missed by 0.4 eV per atom on average, and a compound carries its elements' errors in proportion.", "The states at the Fermi level are averaged over about 0.1 eV.", "A label such as Ge1 counts that element's sites, in the structure's order.", "The formation energy is relative to hcp Hf, fcc Ir and diamond Ge."], "structure": {"cell": {"a": 6.522, "c": 3.998}, "sites": [["Hf", "3f", 0.4264, 0, 0], ["Ir", "3g", 0.7528, 0, 0.5], ["Ge", "1a", 0, 0, 0], ["Ge", "2d", "1/3", "2/3", 0.5]], "relaxed_in": "r²SCAN", "before_relaxation": {"source": "a calculated one from the Alexandria database", "space_group": "P-62m", "cell": {"a": 6.573, "c": 4.012}, "sites": [["Hf", "3f", 0.4262, 0, 0], ["Ir", "3g", 0.7528, 0, 0.5], ["Ge", "1a", 0, 0, 0], ["Ge", "2d", "1/3", "2/3", 0.5]]}}, "values": {"formation_energy_eV_per_atom": -0.885, "energy_above_hull_meV_per_atom": 9, "cohesive_energy_eV_per_atom": 6.67, "band_gap_eV": 0.0, "states_at_fermi_level_per_eV_per_atom": 0.52, "unenhanced_sommerfeld_coefficient_mJ_per_K2_per_mol_of_atoms": 1.24, "density_g_per_cm3": 14.99, "volume_Å3_per_atom": 16.37, "magnetic_order": "none", "formation_energy_with_spin_orbit_eV_per_atom": -0.88, "band_gap_with_spin_orbit_eV": 0.0, "states_at_fermi_level_with_spin_orbit_per_eV_per_atom": 0.48, "dimensions_of_bonding": 3, "is_polar": false, "nearest_neighbours_Å": {"Ir–Ge": 2.5, "Hf–Ge": 2.78}, "neighbours": {"Hf": "5 Ge (1 at 2.78 and 4 at 2.79 Å), 6 Ir (2 at 2.92 and 4 at 3.14 Å) and 4 Hf at 3.37 Å", "Ir": "4 Ge (2 at 2.50 and 2 at 2.57 Å), 2 Ir at 2.79 Å and 6 Hf (2 at 2.92 and 4 at 3.14 Å)", "Ge1": "6 Ir at 2.57 Å and 3 Hf at 2.78 Å", "Ge2": "3 Ir at 2.50 Å and 6 Hf at 2.79 Å"}, "shortest_distances_of_other_pairs_Å": {"Ge–Ge": 3.77}, "lowest_mixture_of_other_formulas": [{"formula": "Hf4Ir7Ge6", "space_group": "Im-3m", "share_of_atoms": 0.567, "formation_energy_eV_per_atom": -0.786, "structure_is_by_analogy": true}, {"formula": "Hf2IrGe", "space_group": "Pmmn", "share_of_atoms": 0.267, "formation_energy_eV_per_atom": -0.903, "structure_is_from": "our own calculations"}, {"formula": "Hf2IrGe2", "space_group": "P4/mbm", "share_of_atoms": 0.167, "formation_energy_eV_per_atom": -0.777, "structure_is_from": "Alexandria"}], "energy_above_that_mixture_meV_per_atom": -70}, "measured": ["Measured on GeHfIr (Pnma): band gap 0 eV (a metal, no gap)."], "notes_on_the_results": {"notes": ["The crystal lies 9 meV per atom above another structure of this formula, one from the Materials Project in space group Pnma. That structure has a formation energy of −0.895 eV per atom and 16.4 Å³ per atom, and is listed with 12 atoms in its primitive cell. On its own mesh of k-points, that structure's gap is zero in r²SCAN. The Materials Project or the COD lists a sample in that space group.", "No lower state came from starting with parallel or opposed spins."]}, "run_times": {"relaxation_and_ground_state": ["The learned potential PET-MAD, first guess at the structure, which DFT may not use (9 atoms): 10 s on 4 vCPUs (AMD EPYC).", "r²SCAN single point, 8 runs (9 atoms): from 17 s (324 k-points, light settings) to 71 s (324 k-points, spin-polarised, light settings) on 4 vCPUs (Intel Xeon), summing to 5.5 min.", "r²SCAN single point, 4 runs (18 atoms, spin-polarised, light settings): from 23 s to 50 s (both of those: 180 k-points) on 16 vCPUs (Intel Xeon), summing to 2.8 min.", "r²SCAN relaxation (9 atoms, 360 k-points, 5 steps): 41 s on 4 vCPUs (Intel Xeon).", "r²SCAN single point with band energies (9 atoms, 360 k-points, bands at 144 k-points): 64 s on 4 vCPUs (Intel Xeon).", "r²SCAN single point with density of states (9 atoms, 200 k-points, 1,600-point k-mesh for the density of states): 50 s on 4 vCPUs (Intel Xeon).", "r²SCAN+SOC single point with density of states (9 atoms, 200 k-points, 1,600-point k-mesh for the density of states): 32 s on 16 vCPUs (Intel Xeon).", "Together these used 86 vCPU-minutes."]}}